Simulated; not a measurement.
{"formula": "Ba6AsP2", "space_group": "C2/m", "property": "plasma frequency and Fermi velocity", "method": {"name": "r²SCAN+rVV10", "program": "The DFT code and BoltzTraP2 26.3.1", "known_error": "In our tests on 28 metals, its plasma frequencies missed the measured ones by 13% in the median and were mostly too high, most of all in the magnets Fe and FeSn, at 1.7 and 2.6 times the measured."}, "notes": ["BoltzTraP2 interpolated the bands from 384 irreducible k-points. The sums over the Fermi surface are at 300 K, without spin–orbit coupling. The plasma frequency is Drude's, unscreened. All electrons are taken to have one mean free path λ, which isn't calculated. Correlations that make electrons heavier are left out.", "These are the figures of the magnetic order that is given, and can change much with that order."], "caution": "Some of these results are doubtful; see the notes after them.", "values": {"plasma_frequency_eV": 0.22, "rms_fermi_velocity_1e5_m_per_s": 1.23, "resistivity_times_mean_free_path_1e-16_ohm_m2": null, "lowest_plasma_frequency_eV": 0.12, "highest_plasma_frequency_eV": 0.29, "resistivity_times_mean_free_path_along_best_axis_1e-16_ohm_m2": 847, "resistivity_times_mean_free_path_along_worst_axis_1e-16_ohm_m2": null, "spin_polarisation_of_current_percent": -59}, "structure": {"cell": {"a": 20.663, "b": 4.704, "c": 9.394, "beta": 104.21}, "sites": [["Ba", "4i", 0.1611, 0, 0.1055], ["Ba", "4i", 0.1749, 0, 0.5693], ["Ba", "4i", 0.4918, 0, 0.7605], ["As", "2a", 0, 0, 0], ["P", "4i", 0.3334, 0, 0.6624]], "relaxed_in": "r²SCAN+rVV10", "starting_structure": "a calculated one from the Alexandria database"}, "ground_state": {"method": "r²SCAN+rVV10", "program": "dft", "energy_above_hull_meV_per_atom": 30, "magnetic_order": "ferromagnetic"}, "notes_on_the_results": {"notes": ["The plasma frequency is 0.29 eV along b, 0.21 along c and 0.12 normal to the bc plane, with a root mean square of 0.22.", "The resistivity times λ is 847 × 10⁻¹⁶ Ω m² along b, 1600 along c and 3500 normal to the bc plane, with a harmonic mean of 1400. A product of over 999 isn't given as a value, since it is only rough, and the k-mesh's noise can make it far too low.", "The mean plasma frequency is 0.10 eV for the majority spin and 0.19 eV for the minority spin, which add in squares. In these sums the two spins have 0.02 and 0.04 states per eV and atom, with root-mean-square velocities of 0.91 and 1.39 × 10⁵ m/s. With one relaxation time, the current's spin polarisation is 59%, in favour of the minority spin.", "A plasma frequency under 0.2 eV may be mostly the k-mesh's noise.", "In this method it has few carriers, whose number rests on a slight overlap of the bands, so these figures are only rough.", "The remaining notes are on the crystal's structure and ground state.", "DFT often gives a metal weak moments that the real one lacks, so this one's may not be real.", "A distortion to a lower symmetry shifts atoms by up to 0.06 Å, which is averaged out in the structure that is given.", "The ground state's bands, in r²SCAN+rVV10, touch or overlap only slightly, and that functional can close a real gap."]}, "run_times": {"this_property": ["r²SCAN+rVV10 single point with band energies, 5 runs (9 atoms, 240 k-points, spin-polarised): from 57 s (bands at 58 k-points) to 94 s (bands at 320 k-points) on 16 vCPUs (AMD EPYC), summing to 6.5 min.", "BoltzTraP2, band interpolation and Boltzmann transport, 3 runs (9 atoms, 7 bands): from 3 s (58 irreducible k-points) to 3 s (384 irreducible k-points) on 4 vCPUs (AMD EPYC), summing to 9 s.", "Together these used 1.7 vCPU-hours."]}}